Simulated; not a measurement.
{"formula": "Ba2CaWO6", "space_group": "R-3", "property": "elastic stiffness", "method": {"name": "r²SCAN, from the stresses under small strains with the atoms relaxed, at 0 K", "program": "dft", "known_error": "In our tests of r²SCAN on semiconductors and insulators without moments, the bulk modulus was typically 6% from the measured one (167 crystals), and the shear modulus 4%, mostly too high (57)."}, "notes": ["The values leave out spin–orbit coupling.", "The remaining notes are on the crystal's structure and ground state.", "In a wide-gap oxide of Ti, V, Nb, Ta, Mo or W, the gap in r²SCAN is typically 0 to 15% below the measured edge of absorption, by our tests."], "caution": "Some of these results are doubtful; see the notes after them.", "structure": {"cell": {"a": 5.952, "c": 14.505}, "sites": [["Ba", "6c", 0, 0, 0.2502], ["Ca", "3a", 0, 0, 0], ["W", "3b", 0, 0, 0.5], ["O", "18f", 0.03, 0.4844, 0.2432]], "relaxed_in": "r²SCAN", "starting_structure": "a calculated one from the Alexandria database"}, "values": {"bulk_modulus_GPa": null, "shear_modulus_GPa": null, "young_modulus_GPa": null, "poisson_ratio": null, "elastically_stable": null, "elastic_constants_GPa": null, "density_g_per_cm3": 6.66}, "ground_state": {"method": "r²SCAN", "program": "dft", "energy_above_hull_meV_per_atom": 0, "magnetic_order": "none"}, "notes_on_the_results": {"notes": ["A strain of about 1% moves atoms by up to 0.25 Å, too far for the stresses to be taken as linear in it, so there are no reliable elastic constants. The crystal is very soft along that motion, or unstable. Atoms of the site O move furthest, one of them roughly along a, under the strain ε₃ = +1%, ε₄ = +1.5% (x along a and y in the plane of a and b).", "A linear fit to the stresses all the same gives, in GPa, C₁₁ = 173, C₁₂ = 108, C₁₃ = 95.9, C₃₃ = 180, C₄₄ = 52.4, C₁₄ = 4.2, C₁₅ = 4.1 (atoms relaxed under strains of about 1%, x along a and y in the plane of a and b). Hill's mean of those gives a bulk modulus of 125 GPa and a shear modulus of 41.4 GPa. These numbers may be far off, and don't count as results."]}, "run_times": {"this_property": ["r²SCAN relaxation in a fixed cell for the elastic constants, 4 runs (10 atoms, 5×5×5 k-mesh): from 10 s (7 steps) to 23 s (6 steps) on 16 vCPUs, summing to 57 s."]}}